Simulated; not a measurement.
{"formula": "Cs2TmLuS4", "space_group": "P-3m1", "property": "relaxed structure and formation energy", "method": {"name": "r²SCAN+rVV10", "program": "our DFT code"}, "notes": ["A learned potential took the relaxation's first steps, and DFT finished it. No distortion of lower symmetry was looked for, except any that an order of spins or orbitals brings, so the crystal may be unstable against one.", "The hull is built from a list of measured and predicted phases of these elements, in the same method. Most of those were relaxed by a learned potential and then loosely by DFT, which in a few left the potential's cell as it was.", "A label such as S1 counts that element's sites, in the structure's order.", "The formation energy is relative to bcc Cs, hcp Tm (taken without spin, though weak 5d moments would lower that metal by about 25 meV per atom in r²SCAN with 4f frozen), hcp Lu (ferromagnetic in r²SCAN+rVV10, unlike the real metal; the moments lower that metal by about 25 meV per Lu atom) and orthorhombic S₈.", "Our list of phases has no other structure of this formula, so none was compared.", "Tm is calculated as trivalent, with its 4f electrons held in the core, so their moment and levels are left out. Its PAW file is pslibrary's, regenerated with an added f projector that was set by agreement with VASP.", "Holding 4f in the core leaves false steps in formation energy from one lanthanide to the next. The energy above the hull mostly cancels these steps. A frozen 4f shell overstates the lanthanides' contraction. In our r²SCAN tests against measured cells, insulators' volumes were typically 2% too large with Pr or Nd and 1 to 2% too small with Dy to Tm, against 0.5% too large with Y, La or Lu. Tm's empty 4f level may really lie below the conduction band, and narrow the gap.", "The gap in r²SCAN+rVV10 is usually too narrow, unless a real 4f level lies inside it."], "values": {"formation_energy_eV_per_atom": -2.152, "energy_above_hull_meV_per_atom": 0, "band_gap_eV": 2.43, "gap_is_direct": false, "least_direct_gap_eV": 3.21, "density_g_per_cm3": 5.59, "volume_Å3_per_atom": 27.42, "magnetic_order_without_4f_moments": "none", "dimensions_of_bonding": 3, "is_polar": false, "nearest_neighbours_Å": {"Lu–S": 2.71, "Tm–S": 2.72, "Cs–S": 3.43}, "neighbours": {"Cs": "6 S at 3.43 Å [distorted CsS₆ trigonal prism]", "Tm": "6 S at 2.72 Å [TmS₆ octahedron, angles 86 to 94°]", "Lu": "6 S at 2.71 Å [LuS₆ octahedron, angles 85 to 95°]", "S1": "3 Lu at 2.71 Å and 3 Cs at 3.43 Å", "S2": "3 Tm at 2.72 Å and 3 Cs at 3.43 Å"}, "shortest_distances_of_other_pairs_Å": {"Cs–Cs": 3.98, "Tm–Tm": 3.98, "Lu–Lu": 3.98}, "lowest_mixture_of_other_formulas": [{"formula": "CsLuS2", "space_group": "P6_3/mmc", "share_of_atoms": 0.5, "formation_energy_eV_per_atom": -2.125, "structure_is_from": "the Materials Project"}, {"formula": "CsTmS2", "space_group": "P6_3/mmc", "share_of_atoms": 0.5, "formation_energy_eV_per_atom": -2.178, "structure_is_from": "the Materials Project"}], "energy_above_that_mixture_meV_per_atom": 0}, "structure": {"cell": {"a": 3.983, "c": 15.968}, "sites": [["Cs", "2d", "1/3", "2/3", 0.2505], ["Tm", "1a", 0, 0, 0], ["Lu", "1b", 0, 0, 0.5], ["S", "2d", "1/3", "2/3", 0.5898], ["S", "2d", "1/3", "2/3", 0.9092]], "relaxed_in": "r²SCAN+rVV10", "before_relaxation": {"source": "a calculated one from the Open Quantum Materials Database", "space_group": "P-3m1", "cell": {"a": 4.027, "c": 16.033}, "sites": [["Cs", "2d", "1/3", "2/3", 0.2501], ["Tm", "1a", 0, 0, 0], ["Lu", "1b", 0, 0, 0.5], ["S", "2d", "1/3", "2/3", 0.5894], ["S", "2d", "1/3", "2/3", 0.9095]]}}, "notes_on_the_results": {"notes": ["Through its 6 S, Tm shares edges with 6 Tm. Through its 6 S, Lu shares edges with 6 Lu. That count leaves out Cs.", "No moments survive from a start with parallel spins.", "The band gap is indirect, from Γ to M. The least direct gap lies at M."], "on_the_method": {"known_error": "On compounds with a large volume per atom in our tests, it missed measured formation enthalpies by 0.06 eV per atom and volumes by 1.7% on average. Its competing phases and elements may have used any of our builds. Put on one zero, their energies agreed within 0.13 meV per atom in nine of ten, but about one magnetic run in fifty ended in another state."}}, "run_times": {"relaxation_and_ground_state": ["The learned potential PET-OMat, first guess at the structure, which DFT may not use (8 atoms): 10 s on 4 vCPUs (AMD EPYC).", "Our DFT code, r²SCAN+rVV10 single point, 2 runs (8 atoms): 12 s (72 k-points, spin-polarised) and 13 s (225 k-points) on 4 vCPUs (Intel Xeon).", "Our DFT code, r²SCAN+rVV10 relaxation (8 atoms, 72 k-points, 5 steps): 14 s on 4 vCPUs (Intel Xeon).", "Our DFT code, r²SCAN+rVV10 single point with band energies, 2 runs (8 atoms, 72 k-points): 9 s (bands at 9 k-points) and 14 s (bands at 56 k-points) on 4 vCPUs (Intel Xeon).", "Together these used 4.8 vCPU-minutes."]}}